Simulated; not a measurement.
{"formula": "Ba2CaCuMn2F14", "space_group": "C2/c", "property": "electric field gradients and quadrupole couplings", "method": {"name": "r²SCAN+U (U = 3 eV on Cu and 1.7 eV on Mn)", "program": "dft", "known_error": "In our tests on 74 crystals, none a known magnet or with a U, 83 quadrupole couplings lay typically 10% from the measured ones, but small ones can be far off, and in four salts with nearly degenerate d orbitals Fe's Mössbauer splittings were mostly 1.6 to 3 times too large."}, "notes": ["The gradients are for atoms at rest. Vzz is the tensor's principal value of largest size. A coupling is the size of eQVzz/h, for the isotope's tabulated quadrupole moment Q (Stone, IAEA, INDC(NDS)-0833, 2021). A site's number counts its element's sites in the structure's order.", "The gradients are those of the magnetic state, whose order, uneven filling of the orbitals or slight distortion can give a site a gradient or an asymmetry that the structure's symmetry forbids. Where it makes a site's atoms differ, the largest is given. An NQR line leaves out the hyperfine field of that order, which would split it.", "The remaining notes are on the crystal's structure and ground state.", "In our tests on five chlorides and bromides, the gap in r²SCAN with a U was up to 1.5 eV too narrow. We have tested no fluoride, whose gap may be several eV too narrow.", "r²SCAN+U can choose the wrong magnetic order, or give one to a crystal that really has none.", "Where Cu is beyond divalent, the gap and the moments can be false: r²SCAN with a U gave both to LaCuO₃, whose films are paramagnetic metals (Wang et al., arXiv:2504.07369, 2025)."], "caution": "Some of these results are doubtful; see the notes after them.", "values": {"sites": {"Ba": {"Vzz_1e21_V_per_m2": 4.36, "asymmetry": 0.28, "isotope": "137Ba", "quadrupole_coupling_size_MHz": 24.9, "highest_NQR_line_MHz": 12.6}, "Ca": {"Vzz_1e21_V_per_m2": -1.89, "asymmetry": 1.0, "isotope": "43Ca", "quadrupole_coupling_size_MHz": 1.87, "highest_NQR_line_MHz": 0.357}, "Cu": {"Vzz_1e21_V_per_m2": -20.2, "asymmetry": 0.1, "Vzz_axis": "at 89° to its shortest bond (to F)", "isotope": "63Cu", "quadrupole_coupling_size_MHz": 107, "highest_NQR_line_MHz": 53.8}, "Mn": {"Vzz_1e21_V_per_m2": -6.42, "asymmetry": 0.41, "isotope": "55Mn", "quadrupole_coupling_size_MHz": 51.2, "highest_NQR_line_MHz": 14.9}, "F1": {"Vzz_1e21_V_per_m2": 9.66, "asymmetry": 0.38}, "F2": {"Vzz_1e21_V_per_m2": 8.4, "asymmetry": 0.49}, "F3": {"Vzz_1e21_V_per_m2": 9.15, "asymmetry": 0.49}, "F4": {"Vzz_1e21_V_per_m2": 8.1, "asymmetry": 0.16}, "F5": {"Vzz_1e21_V_per_m2": 7.72, "asymmetry": 0.1}, "F6": {"Vzz_1e21_V_per_m2": 2.6, "asymmetry": 0.55}, "F7": {"Vzz_1e21_V_per_m2": 9.6, "asymmetry": 0.21}}}, "structure": {"cell": {"a": 13.663, "b": 5.392, "c": 14.866, "beta": 93.47}, "sites": [["Ba", "8f", 0.1887, 0.4425, 0.125], ["Ca", "4e", 0, 0.9276, 0.25], ["Cu", "4a", 0, 0, 0], ["Mn", "8f", 0.1215, 0.4829, 0.3777], ["F", "8f", 0.005, 0.4258, 0.6569], ["F", "8f", 0.0533, 0.0707, 0.1181], ["F", "8f", 0.0827, 0.2879, 0.4906], ["F", "8f", 0.1216, 0.22, 0.2943], ["F", "8f", 0.1366, 0.2351, 0.9537], ["F", "8f", 0.1609, 0.2756, 0.7725], ["F", "8f", 0.2496, 0.082, 0.5915]], "relaxed_in": "r²SCAN+U (U = 3 eV on Cu and 1.7 eV on Mn)", "starting_structure": "a calculated one from the Materials Project"}, "ground_state": {"method": "r²SCAN+U", "program": "dft", "energy_above_hull_meV_per_atom": 0, "magnetic_order": "ferrimagnetic", "kind_of_order_is_decided_in_this_method": false}, "notes_on_the_results": {"notes": ["Among the atoms of Cu, Vzz lies along 2 different directions.", "By Löwdin's projections, Cu's d orbitals hold 9.16 electrons, and dxy + dx²−y² − (dxz + dyz)/2 − dz² is −0.76, with z along the axis of Vzz. These counts move charge from anions to cations, so they compare only between sites with like neighbours, and to about 0.03 electron. A positive imbalance makes Vzz more positive, but uneven p orbitals, which aren't counted, often outweigh it.", "Where the asymmetry is near 1, Vzz's sign and axis say little.", "The remaining notes are on the crystal's structure and ground state.", "The magnetic order is undecided, since the lowest states are too close to rank with confidence.", "The electrons with a U may settle in several states, and this is the lowest that a search found in this cell."]}, "run_times": {"this_property": ["r²SCAN+U single point with electric field gradients (40 atoms, 80 k-points, spin-polarised): 2.2 min on 16 vCPUs (AMD EPYC).", "r²SCAN+U single point (40 atoms, 80 k-points, spin-polarised): 2.2 min on 16 vCPUs (AMD EPYC).", "Together these used 70 vCPU-minutes."]}}